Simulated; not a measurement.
{"step": "CHCNCH* → CHNCC* + H*", "face": "CoAl(110)", "about": "Part of a network of reactions for the thermal atomic layer deposition of CoAl on itself. The slab was cut from the crystal at rev-vdW-DF2's lattice (a = 2.839 Å), and is 6.2 Å thick, with its lowest 50% of atoms held and Al and Co outermost. It's the face that NiAl and RhAl have lowest in rev-vdW-DF2, and its surface energy is 5% above that of CoAl's own lowest, (210), at the middle of the film's range of chemical potentials. In rev-vdW-DF2's tests of this slab with Cl, CO and an adatom, a finer k-mesh than the energies' moved an energy of adsorption by up to 0.02 eV (0.8%), a wider cell (where the site was the same) by 0.006 eV (0.3%), and more held layers by 0.04 eV (1.9%), where the percentages are of those energies' mean size. The clean slab has no moment in rev-vdW-DF2, but r²SCAN+rVV10 has a magnetic state that is 41 meV an atom lower, which isn't used.", "method": "Plane-wave PAW DFT in our DFT code. rev-vdW-DF2 made the structures and vibrations, from starts that learned potentials proposed, and r²SCAN+rVV10, optB88-vdW and RPBE are single points on those structures. optB88-vdW is close kin to rev-vdW-DF2, so their agreement shows little, and RPBE has no dispersion, so it binds large fragments too weakly. A star marks what is adsorbed. Each fragment is alone in its cell on a clean face, where a film that grows is crowded and rough. Energies are electronic, with no zero-point energy unless they say so. The slab is Al32Co32, with its lowest 32 atoms held, in a cell of 0.91 nm² by 22.5 Å, with a dipole correction. Its k-mesh is 2×2 shifted for structures and 3×3 shifted for energies, which are extrapolated from a Gaussian smearing of 0.2 eV. Each energy had a search for lower electronic states. rev-vdW-DF2's also tested for a magnet, and the other methods have spin only where it found one. Wavenumbers are with the slab held still, so by the reduced mass the stretch of a bond to one of its atoms is too low, by up to about half where that atom is much the lighter. Reactants and products are each at their lowest found, and apart, from runs that aren't among those timed here. Atoms count as bonded within 1.22 times the sum of their covalent radii plus 0.1 Å, and hollows of different stacking aren't told apart.", "search": "The learned potential PET-MAD began 18 scans and 40 guesses with the bonds half made, and refined the lowest, which it also tried at 24 other places. Another learned potential climbed from 32 copies of the lowest tops. DFT tried 2 of the lowest paths, and a lower one may exist. Moves between sites and conformers are taken to be faster than the step. One calculator jumped between all these structures, which is the likely cause of any warning on its trajectory's energy.", "known_errors": ["Against 15 barriers of small molecules on Ru, Rh, Ir and NiAl, derived from measurements (three are those of functionals that match molecular beams, one of them RPBE), the mean absolute error was 0.41 eV (46% of the mean size) in rev-vdW-DF2, 0.50 (55%) in r²SCAN+rVV10, 0.35 (39%) in optB88-vdW and 0.16 (18%) in RPBE. On average rev-vdW-DF2 put the 7 from the gas 0.56 eV (77%) too low, the 5 splittings on the surface 0.29 eV (31%) too low and the 3 recombinations 0.28 eV (22%) too high. In rev-vdW-DF2, 29 differences between them of over 0.2 eV (0.87 on average) were 58% off, and 86% had the right sign. So rev-vdW-DF2 missed our pass mark (0.2 eV and 25%, with differences under 50% off and 85% right in sign). RPBE met it. Trends between faces are barely tested. No measured case had a halogen, a precursor or a large ligand, or was on Mo or a silicide.", "A random 162 steps were searched again on PET-MAD alone, about three times as hard and from another seed. In rev-vdW-DF2 its top was over 0.1 eV lower (about 14% of a typical barrier) in 24, and that much higher in 11. Only 10 of the lower ones were converged saddles that lead to the products, and those were at most 0.5 eV lower.", "As a test of the program alone, VASP made r²SCAN+rVV10 single points on the same structures for 1099 steps of smaller fragments without spin. Its barriers differed from our DFT code's by a mean 0.004 eV (0.6% of their mean size), and by at most 0.03."], "outcome": "The top is a saddle that was converged on DFT's forces, with a negative curvature along its mode. DFT relaxations from its two sides gave the structures before and after it. Those could stop at 0.05 eV/Å, so either may be a shelf and no true minimum.", "top_above_the_reactants_eV": {"rev-vdW-DF2": 1.11, "r²SCAN+rVV10": 1.23, "optB88-vdW": 1.13, "RPBE": 1.12, "range": "0.12 eV, 10% of their mean size (0.12 eV without RPBE)"}, "reaction_energy_eV": {"rev-vdW-DF2": 0.28, "r²SCAN+rVV10": 0.29, "optB88-vdW": 0.31, "RPBE": 0.31, "range": "0.03 eV, 10% of their mean size (0.03 eV without RPBE)", "signs": "agree"}, "rates": {"about": "By transition-state theory, at kT/h over the highest in free energy of the top and the two sides, with no tunnelling, diffusion or count of equivalent paths. Where two fragments meet, a constant is per site, and is to be multiplied by both coverages. The adsorbate's atoms vibrate harmonically on a rigid slab, with imaginary modes and those under 50 cm⁻¹ raised to that, which understates the entropy of what is loosely bound.", "°C": [200, 300, 400], "forward": {"rev-vdW-DF2_zero_point_change_to_the_top_eV": -0.14, "rev-vdW-DF2_prefactor_over_the_top_at_300_°C_per_s": "1.7e+13", "log10_rate_constant_per_s": {"rev-vdW-DF2": [2.8, 4.7, 6.0], "r²SCAN+rVV10": [1.5, 3.6, 5.1], "optB88-vdW": [2.6, 4.5, 5.9], "RPBE": [2.7, 4.6, 5.9], "range": [1.3, 1.1, 0.9], "range_without_RPBE": [1.3, 1.1, 0.9]}}, "backward": {"rev-vdW-DF2_zero_point_change_to_the_top_eV": -0.02, "rev-vdW-DF2_prefactor_over_the_top_at_300_°C_per_s": "1.1e+13", "log10_rate_constant_per_s": {"rev-vdW-DF2": [4.3, 5.9, 7.0], "r²SCAN+rVV10": [3.1, 4.9, 6.1], "optB88-vdW": [4.5, 6.0, 7.1], "RPBE": [4.5, 6.0, 7.1], "range": [1.4, 1.1, 1.0], "range_without_RPBE": [1.4, 1.1, 1.0]}}}, "in_rev-vdW-DF2": {"apart": {"CHCNCH*": "C to 1 Al and 2 Co (×2); N to 1 Al; C to 1 Al and 1 Co", "CHNCC*": "C to 1 Al and 2 Co; C to 1 Al and 1 Co (×2)", "H*": "H to 2 Co"}, "along_the_path": {"before": {"eV_against_the_top_on_the_structures_mesh": -0.52, "parting_C1–H2_Å": 1.1, "bonded": "C to 1 Al and 2 Co; C to 2 Al and 1 Co; C to 1 Al and 1 Co"}, "top": {"eV_against_the_top_on_the_structures_mesh": 0.0, "parting_C1–H2_Å": 1.6, "bonded": "C to 1 Al and 2 Co; H to 1 Co; C to 1 Co (×2)"}, "after": {"eV_against_the_top_on_the_structures_mesh": -0.71, "parting_C1–H2_Å": 2.92, "bonded": "C to 1 Al and 2 Co; H to 2 Co; C to 1 Co (×2)"}}, "at_the_top": {"bonds_to_the_slab_Å": {"C1–Co(s)": [1.88, 2.01], "C1–Al(s)": [2.11], "H2–Co(s)": [1.53], "C3–Co(s)": [1.95], "C5–Co(s)": [1.9]}, "own_bonds_Å": {"C1–C3": 1.33, "C3–N4": 1.31, "N4–C5": 1.35, "C5–H6": 1.1}, "bader_charge_e": -1.3, "bader_charges_e": {"C1": -0.68, "H2": -0.04, "C3": 0.27, "N4": -1.11, "C5": 0.22, "H6": 0.04}, "work_function_eV": {"clean": 5.0, "with_it": 5.14}, "d_band_centre_of_the_bonded_atoms_when_clean_eV": -0.72, "largest_move_of_a_slab_atom_Å": 0.25, "wavenumbers_cm-1": "831i 92 227 247 301 366 385 438 463 509 644 807 954 1196 1277 1647 1795 2964", "structure_Å": "C1 0.00 0.00 1.21; H2 1.44 0.63 1.50; C3 -0.61 -1.09 1.65; N4 -1.27 -1.93 2.42; C5 -1.88 -2.97 1.82; H6 -2.39 -3.61 2.56; Al(s) -1.37 1.06 0.01; Co(s) 1.15 0.89 0.02; Co(s) -0.32 -1.34 -0.26; Co(s) -1.99 -3.52 0.00"}}, "run_times": ["a search for a fragment's poses with the learned potential PET-MAD (70 atoms): 686 s on 16 vCPUs (Intel Xeon).", "a search for a step's saddles with the learned potential PET-MAD (70 atoms): 372 s on 16 vCPUs (AMD EPYC).", "rev-vdW-DF2 search for a saddle and its ends in our DFT code, with the learned potential PET-MAD choosing the steps (70 atoms): 383 s on 16 vCPUs (AMD EPYC).", "rev-vdW-DF2 relaxation of a slab in our DFT code (64 atoms): 17 s on 16 vCPUs (AMD EPYC).", "rev-vdW-DF2 single point on a slab in our DFT code, with a search for lower electronic states, 3 runs (64 to 70 atoms): 11 to 386 s each on 16 vCPUs (AMD EPYC).", "r²SCAN+rVV10 single point on a slab in our DFT code, with a search for lower electronic states, 2 runs (64 to 70 atoms): 62 to 91 s each on 16 vCPUs (AMD EPYC).", "optB88-vdW single point on a slab in our DFT code, with a search for lower electronic states, 2 runs (64 to 70 atoms): 23 to 128 s each on 16 vCPUs (AMD EPYC, Intel Xeon).", "RPBE single point on a slab in our DFT code, with a search for lower electronic states, 2 runs (64 to 70 atoms): 15 to 19 s each on 16 vCPUs (AMD EPYC).", "searches for saddles and their ends with a learned potential, and not DFT (70 atoms): 33 s on one shared H100.", "rev-vdW-DF2 force constants of an adsorbate by finite differences in our DFT code (70 atoms): 318 s on 16 vCPUs (AMD EPYC)."]}